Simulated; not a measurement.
{"film": "Ir", "face": "Ir(111)", "precursor": "IrCp(CO)2", "co_reactants": ["NH3"], "abbreviations": {"CpH": "cyclopentadiene, C5H6", "Cp": "cyclopentadienyl, C5H5"}, "about": "A calculated cycle of thermal atomic layer deposition (ALD), in growth on one face of the film itself, so it says nothing of nucleation on another material. Its values are calculated, and use a measurement only where they say so. The precursor and the process may never have been tried, and volatility wasn't calculated. * marks an adsorbed species, (g) a gas and (s) a solid. Formulas show which atoms are joined, and no multiple bonds.", "caveat": "In rev-vdW-DF2's tests of this slab with Cl, CO and an adatom, a finer k-mesh than the energies' moved an energy of adsorption by up to 0.02 eV (1.0%), a wider cell (where the site was the same) by 0.05 eV (2.3%), and more held layers by 0.06 eV (2.9%), where the percentages are of those energies' mean size.", "series": ["Thermal ALD on Ir(111) with NH3, in which the metal's precursor changes", "Thermal ALD on Ir(111) from IrCp(CO)2, in which the co-reactant changes", "Thermal ALD from IrCp(CO)2 and NH3, in which the film or its face changes"], "conditions": "IrCp(CO)2 at 10 Pa for 2 s, then NH3 at 100 Pa for 10 s, each followed by 5 s in vacuum.", "method": {"slab": "The slab was cut from the crystal at rev-vdW-DF2's lattice (a = 3.859 Å), and is 11.1 Å thick, with its lowest 67% of atoms held.", "dft": "Plane-wave PAW DFT in our DFT code. Each adsorbed fragment and each step was calculated alone on a slab about 11 to 14 Å wide. Learned potentials proposed poses and paths, and rev-vdW-DF2 gave the structures and the adsorbates' harmonic vibrations. r²SCAN+rVV10, optB88-vdW and RPBE are single points on those. optB88-vdW is close kin to rev-vdW-DF2, so their agreement shows little. RPBE has no dispersion, and can leave a molecule unbound on those structures, which acts as a false barrier to its landing, so its kinetics means little for bulky precursors.", "network": "The steps were listed by rule: the loss of each ligand, the scissions of small fragments, chosen transfers of H and of ligands, and the ways to volatile products. A step outside that list may be faster. A metal complex or silane that any of our cycles doses is taken only in the pose in which it lands, even where a step makes it on the face. Some have a form that is lower by 0.2 to about 2 eV, so such a step can be far too slow. A larger ligand breaks down only by the one or two routes that a rough search with the learned potential PET-MAD found easiest, and takes H in one order. That choice matters: for one Ru precursor, adding other cycles' carbon fragments cut the growth 7 to 600 times, and the precursor's own deposition thousands of times.", "rates": "Harmonic transition-state theory, on the adsorbates' own modes less a saddle's lowest, with those under 50 cm⁻¹ raised to that, and ideal gases with their full entropy. There's no tunnelling, and equivalent paths count once. Diffusion and a molecule's landing in its adsorbed state are assumed to have no barrier. An atom joins or leaves a solid, with no barrier, as a bare adatom. On a flat face a lone one usually lies well above the solid, so the last ligand may leave more easily at a real step or island. A metal atom can also do so with one of the face's O, as at a kink, and in a further run with one halogen. Either can give etching, which may or may not be real. Where DFT's layers of a compound film's own elements, or of Al or Zn, gather into islands, atoms also pass straight between those and the solids, which can speed etching as well as growth, though a step's values are a lone adatom's. Other atoms first have to leave theirs.", "simulation": "Our own mean-field rate equations, with 15 sites a nm² and nothing fitted to measurements, ran from the clean face for up to 100 cycles. Residues can go on building up for thousands, so even a growth that isn't marked as still changing may later fall, or stop. By-products never return, one with a metal, Si or B but no C or H leaves no faster than its vapour pressure in that functional allows (where it isn't also a reactant, and the calculated solids and 100 Pa of O2 can make it up; RPBE's is often many powers of ten above the others', and can give false etching), and the face keeps its structure. In a cycle, residues stay on top and block the face, and a solid that their chemical potentials favour is only noted. The precursor was also run by itself, on the steps that all its cycles on this face share, and once more with its metal's carbides, nitrides, oxides and phosphides free to grow and one atomic layer of the film within reach. Any carbon of its own can also become graphite, with no barrier, in a third such run, and in no other. In those three its own O, and its N except on a nitride, are crowded as its other fragments are. No other solid has a surface of its own, so the model can miss the growth of an oxide that ends a real window. The cycles ended sooner only where they repeated exactly, or were very slow to integrate. Any others are marked as still changing if their deposit varied by over 5% plus 0.005 atoms a nm² in the last 30, unless they swing. A swing's mean can depend on the time steps. Bare foreign adatoms that are under 1e-20 a site name no solid, unless the face also holds islands of them, or bare carbon chains.", "crowding": "A fragment's binding weakens as in DFT's layers of it, or of one with the same two or more atoms other than H, and steeply beyond the densest, which a small cell can make too sharp for a large ligand. Any other, and NH3, is raised by the layer's spreading pressure times its van der Waals footprint, and if it's volatile by at most its binding. Any attraction in DFT's layers is left out, unless single atoms gather into islands. A gas with a calculated vapour pressure counts as volatile above 1e-4 Pa, a sharp switch that can itself start or stop the growth. Only this cycle's own layers lend their curves, so another cycle on this face may crowd the same fragment differently. A molecule that may lie on top of the layer takes almost no room, so one that evaporates slowly can pile up past a layer. A metal complex's saddle is raised as its reactants are, and any other by the mean of its two sides. There are no hydrogen bonds between unlike species, so NH3 and H2O are hindered too much. In 5678 of our rev-vdW-DF2 calculations of a fragment or a saddle in a layer of another, made after this rule was chosen, the mean rise was 0.52 eV, and 0.80 eV by this rule, whose mean error was 0.50 eV (77% of the rises' mean size). 40% of those layers were of O, CO, Cl or F, and 75% on pure metals. A full layer can jam, since a step's products need their whole size in it, which can give a false lack of growth. Growth can be very sensitive to those sizes: making one residue 7% smaller cut one cycle's a hundredfold, and giving fragments that differ only in H their own sizes, in place of one, moved some onsets by over 200 K, in several functionals alike. The model also assumes that H crowds only H, that bare metal atoms crowd only each other, that a co-reactant's own O, N, halogen, Si, B, Al or Zn species crowd only each other (but for O beside a halide or oxide precursor), and that all the rest crowd each other. In DFT's layers those groups do crowd each other. The assumption stands in for a real layer's defects and for reactions on top of it, so the groups' amounts can add up to more than a real face holds. One further run has a single group. Where a layer was calculated in two cells, and its lone fragment binds more strongly in the wider one than in the narrower, that gain is left out, as is any smaller repulsion."}, "checks_against_measurements": ["This model missed our pass mark against published processes (70% of each outcome right, and temperatures within 50 K, better than guessing their median and 75% in order). So did an earlier version, whose cases guided its changes. It ran at its own doses, on flat faces, and is fitted to no case, but wasn't built blind to any. Growth counted, self-limited or not, at any temperature that the paper tried, unless one foreign solid stayed favoured. The figures are rev-vdW-DF2's. Its new cases are too few for a pass. Of 6 processes that grew the metal, it grew it in 3, but all of those are just old cases with one more dose. In 6 that grew an oxide or a nitride, it grew no metal, but nothing else either. For 7 precursors, its temperatures of decomposition were a mean 219 K from the published ones (42% of the absolute temperature; +162 K with its sign), or 120 K (23%; +40 K) if their carbon can become graphite, against 85 K for guessing their median. Many of the published ones are only upper bounds, and one is disputed. On the old cases, which are no test of the changes, it grew the metal in 19 of the 24 that did (RPBE in 4, and rev-vdW-DF2 in 2 if every adsorbate crowds every other), and wrongly in 3 of the 11 that didn't. It was off by 78 K (16%; +58 K) in 18 lowest reported temperatures of growth, against 47 K for guessing, and by 267 K (50%; +255 K) in 8 of decomposition, or 126 K (24%; +37 K) with graphite, against 86 K. Temperatures outside 50 to 650 °C count as those ends, and without graphite 9 of the 15 precursors didn't decompose below 650 °C. Most of the processes that grew the metal burn the ligands of Ru, Rh or Ir, and none confirms the model's growth from a chloride, or of a silicide or an aluminide.", "Against the tabulated enthalpies of 26 whole reactions of 12 precursors (halides, carbonyls and RuO₄), for each molecule of precursor, the mean absolute error was 1.57 eV (47% of the mean size) in rev-vdW-DF2, 1.59 (47%) in r²SCAN+rVV10, 1.94 (57%) in optB88-vdW and 1.76 (52%) in RPBE. Every one was too far uphill in every method, so the methods' spread doesn't show this error. VASP repeated three of them in all but RPBE, and was a further 0.05 to 0.36 eV uphill (2% to 13% of the error). In rev-vdW-DF2, 93 differences between them of over 0.3 eV (5.1 on average) were 15% off, and 95% had the right sign. So rev-vdW-DF2 missed our pass mark (0.5 eV and 15%). For 3 that burn two precursors' ligands, the mean absolute error was 5.53 eV (8.9% of the mean size) in rev-vdW-DF2, 4.46 (7.1%) in r²SCAN+rVV10, 5.67 (9.1%) in optB88-vdW and 4.88 (7.8%) in RPBE. So rev-vdW-DF2 missed our pass mark (the same).", "Against 15 barriers of small molecules on Ru, Rh, Ir and NiAl, derived from measurements (three are those of functionals that match molecular beams, one of them RPBE), the mean absolute error was 0.41 eV (46% of the mean size) in rev-vdW-DF2, 0.50 (55%) in r²SCAN+rVV10, 0.35 (39%) in optB88-vdW and 0.16 (18%) in RPBE. On average rev-vdW-DF2 put the 7 from the gas 0.56 eV (77%) too low, the 5 splittings on the surface 0.29 eV (31%) too low and the 3 recombinations 0.28 eV (22%) too high. In rev-vdW-DF2, 29 differences between them of over 0.2 eV (0.87 on average) were 58% off, and 86% had the right sign. So rev-vdW-DF2 missed our pass mark (0.2 eV and 25%, with differences under 50% off and 85% right in sign). RPBE met it. Trends between faces are barely tested. No measured case had a halogen, a precursor or a large ligand, or was on Mo or a silicide.", "Against 9 binding energies of H, O and small molecules on Ru, Rh and Ir, derived from measurements, the mean absolute error was 0.33 eV (29% of the mean size) in rev-vdW-DF2, 0.49 (43%) in r²SCAN+rVV10, 0.33 (29%) in optB88-vdW and 0.29 (25%) in RPBE. In rev-vdW-DF2, all of them were too strong. RPBE's error is mostly that of NH₃ and two alkanes, which it binds too weakly or not at all. In rev-vdW-DF2, 7 differences between them of over 0.2 eV (0.61 on average) were 25% off, and 100% had the right sign. So rev-vdW-DF2 missed our pass mark (0.2 eV and 25%, with differences under 50% off and 85% right in sign). Trends between faces are barely tested. No measured case had a halogen, a precursor or a large ligand, or was on Mo or a compound."], "this_network": {"fragments": 78, "steps": {"with a saddle": 117, "with an estimated top": 1}, "layers": 18}, "how_steps_are_given": "Each functional's list is the reaction energy and the barrier (electronic, in eV), and log10 of the rate constant per second at 200, 300 and 400 °C. All are for the bare face, and count from reactants that lie apart, so crowding changes them. A rate is the constant times each reactant's coverage, and a landing's is for one site at its dose's pressure. The bonds and the prefactor are rev-vdW-DF2's, and the prefactor goes with the electronic barrier at 300 °C. The lists of fastest steps rank only scissions, chosen transfers and desorption, and not additions or most other reverse steps, which may be faster.", "cycle": {"simulation": "rev-vdW-DF2's at 475 °C", "outcome": "self-limited growth", "its last cycle's balance for each Ir atom, to two figures, without traces but with side reactions, which an endless supply of gas can make huge": "IrCp(CO)2(g) + 32 NH3(g) → Ir(s) + 4.8 HCN(g) + 2 CO(g) + 48 H2(g) + 14 N2(g)", "route": "One closed route along that cycle's net flows, for one unit of Ir. Others run beside it, so its net reaction needn't be the balance.", "net": {"reaction": "IrCp(CO)2(g) + 5 NH3(g) → Ir(s) + 5 HCN(g) + 2 CO(g) + 15/2 H2(g)", "electronic energy, and free energy at 200, 300 and 400 °C with each gas at 1 bar, in eV": {"rev-vdW-DF2": [11.22, 3.89, 2.74, 1.58], "r²SCAN+rVV10": [12.45, 5.11, 3.97, 2.8], "optB88-vdW": [10.62, 3.29, 2.14, 0.98], "RPBE": [10.74, 3.41, 2.26, 1.1]}, "agreement": "The functionals agree on the sign at 300 °C, where they differ by up to 1.83 eV, or 66% of its mean size.", "by_other_methods": {"about": "Enthalpy at 298 K, partly from measurement. The gases and the solid's free atoms are in each method, in Gaussians, with rev-vdW-DF2's vibrations. The atoms condense by their elements' measured enthalpies of sublimation (CRC Handbook, 2000), and a compound forms from its elements in rev-vdW-DF2. It has no spin–orbit coupling, whose lowering of a heavy atom would put deposition further downhill. No rate or simulation uses it. Against the tabulated enthalpies of 12 reductions of gaseous halides and oxides by H₂, the mean absolute error was 0.46 eV (20% of the mean size) in ωB97M-V, 0.55 (23%) in ωB97M(2) and 0.35 (15%) in CCSD(T). So ωB97M-V missed our pass mark (0.5 eV and 15%). On the 26 reactions by which the slabs' methods were checked, the mean absolute error was 0.72 eV (21% of the mean size) in ωB97M-V, 0.85 (25%) in ωB97M(2) and 0.32 (9.4%) in CCSD(T). On the 3 that burn ligands, the mean absolute error was 1.68 eV (2.7% of the mean size) in ωB97M-V, 1.68 (2.7%) in ωB97M(2) and 0.32 (2.1%) in CCSD(T) (on the 1 that gave a value). No scored case had Rh or Ir.", "enthalpy_at_25_°C_eV": {"CCSD(T)": 8.74, "ωB97M-V": 9.22, "ωB97M(2)": 9.6}}}, "doses": [{"dose": "IrCp(CO)2", "sum": "IrCp(CO)2(g) → Ir(s) + CCHCHCHC* + 2 CO(g) + H2(g)", "steps": [{"step": "IrCp(CO)2(g) → IrCp(CO)2*", "rev-vdW-DF2": [-3.55, 0.0, 3.7, 3.6, 3.6], "r²SCAN+rVV10": [-4.08, 0.0, 3.7, 3.6, 3.6], "optB88-vdW": [-3.45, 0.0, 3.7, 3.6, 3.6], "RPBE": [-1.36, 0.0, 3.7, 3.6, 3.6]}, {"step": "IrCp(CO)2* → IrCp(CO)* + CO*", "rev-vdW-DF2": [-0.35, 0.32, 9.5, 10.2, 10.7], "r²SCAN+rVV10": [-0.42, 0.3, 9.7, 10.4, 10.9], "optB88-vdW": [-0.41, 0.27, 10.1, 10.7, 11.1], "RPBE": [-0.88, 0.0, 13.0, 13.1, 13.1], "bonds_at_the_saddle": "Ir–C 2.41 Å", "log10_prefactor": 13.0}, {"step": "IrCp(CO)* → Ir(Cp)* + CO*", "rev-vdW-DF2": [-0.37, 0.06, 12.0, 12.1, 12.2], "r²SCAN+rVV10": [-0.42, 0.03, 12.3, 12.3, 12.4], "optB88-vdW": [-0.39, 0.05, 12.1, 12.2, 12.3], "RPBE": [-0.55, 0.04, 12.2, 12.3, 12.3], "bonds_at_the_saddle": "Ir–C 2.47 Å", "log10_prefactor": 12.6}, {"step": "Ir(Cp)* → Ir* + (Cp)*", "note": "Its top is the highest of several saddles.", "rev-vdW-DF2": [0.58, 1.16, -0.8, 1.2, 2.6], "r²SCAN+rVV10": [0.58, 1.19, -1.2, 0.9, 2.3], "optB88-vdW": [0.65, 1.24, -1.7, 0.4, 1.9], "RPBE": [1.27, 1.9, -8.7, -5.4, -3.0], "bonds_at_the_saddle": "Ir–C 2.44 Å", "log10_prefactor": 11.4}, {"step": "(Cp)* → cyclo[CCHCHCHCH]* + H*", "rev-vdW-DF2": [0.6, 1.15, 2.8, 4.7, 6.0], "r²SCAN+rVV10": [0.56, 1.15, 2.8, 4.7, 6.0], "optB88-vdW": [0.66, 1.21, 2.1, 4.1, 5.6], "RPBE": [0.68, 1.21, 2.2, 4.2, 5.6], "bonds_at_the_saddle": "C–H 1.57 Å", "log10_prefactor": 14.8}, {"step": "cyclo[CCHCHCHCH]* → CHCHCHCHC*", "rev-vdW-DF2": [-0.77, 0.88, 4.1, 5.6, 6.8], "r²SCAN+rVV10": [-0.87, 0.86, 4.3, 5.9, 7.0], "optB88-vdW": [-0.73, 0.92, 3.6, 5.3, 6.5], "RPBE": [-0.75, 0.9, 3.9, 5.5, 6.7], "bonds_at_the_saddle": "C–C 2.00 Å", "log10_prefactor": 13.4}, {"step": "CHCHCHCHC* → CCHCHCHC* + H*", "rev-vdW-DF2": [-0.17, 0.52, 9.1, 9.9, 10.5], "r²SCAN+rVV10": [-0.21, 0.49, 9.4, 10.2, 10.7], "optB88-vdW": [-0.2, 0.55, 8.8, 9.7, 10.3], "RPBE": [-0.25, 0.49, 9.4, 10.1, 10.7], "bonds_at_the_saddle": "C–H 1.32 Å", "log10_prefactor": 14.4}, {"step": "CO* → CO(g)", "times": "2", "rev-vdW-DF2": [2.18, 2.18, -6.5, -2.7, 0.0], "r²SCAN+rVV10": [2.43, 2.43, -9.2, -4.8, -1.8], "optB88-vdW": [2.13, 2.13, -6.0, -2.3, 0.4], "RPBE": [1.8, 1.8, -2.5, 0.7, 2.9], "log10_prefactor": 16.5}, {"step": "2 H* → H2*", "rev-vdW-DF2": [0.96, 1.01, 4.0, 6.0, 7.3], "r²SCAN+rVV10": [1.18, 1.19, 2.2, 4.4, 6.0], "optB88-vdW": [0.88, 0.95, 4.7, 6.5, 7.8], "RPBE": [0.77, 0.93, 4.9, 6.7, 7.9], "bonds_at_the_saddle": "H–H 0.76 Å", "log10_prefactor": 14.9}, {"step": "H2* → H2(g)", "rev-vdW-DF2": [0.05, 0.05, 11.1, 11.0, 11.0], "r²SCAN+rVV10": [0.06, 0.06, 11.0, 10.9, 10.9], "optB88-vdW": [0.06, 0.06, 11.0, 10.9, 10.9], "RPBE": [-0.02, 0.0, 11.8, 11.6, 11.5], "log10_prefactor": 11.4}, {"step": "Ir* → Ir(s)", "reaction_energy_eV": {"rev-vdW-DF2": -1.83, "r²SCAN+rVV10": -1.93, "optB88-vdW": -1.73, "RPBE": -1.72}}]}, {"dose": "NH3", "sum": "CCHCHCHC* + 5 NH3(g) → 5 HCN(g) + 13/2 H2(g)", "steps": [{"step": "CCHCHCHC* → CHCHCHC* + C*", "rev-vdW-DF2": [0.59, 1.66, -4.9, -1.9, 0.2], "r²SCAN+rVV10": [0.45, 1.64, -4.8, -1.8, 0.3], "optB88-vdW": [0.71, 1.67, -5.1, -2.1, 0.1], "RPBE": [0.73, 1.72, -5.6, -2.5, -0.3], "bonds_at_the_saddle": "C–C 2.58 Å", "log10_prefactor": 12.6}, {"step": "CHCHCHC* → CCHCHC* + H*", "rev-vdW-DF2": [-0.28, 0.32, 11.0, 11.4, 11.7], "r²SCAN+rVV10": [-0.36, 0.27, 11.6, 11.9, 12.1], "optB88-vdW": [-0.21, 0.43, 9.9, 10.5, 11.0], "RPBE": [-0.22, 0.39, 10.3, 10.8, 11.2], "bonds_at_the_saddle": "C–H 1.46 Å", "log10_prefactor": 14.3}, {"step": "CCHCHC* → CHCHC* + C*", "rev-vdW-DF2": [0.53, 1.65, -3.9, -0.9, 1.2], "r²SCAN+rVV10": [0.42, 1.69, -4.3, -1.3, 0.9], "optB88-vdW": [0.54, 1.65, -4.0, -0.9, 1.2], "RPBE": [0.57, 1.69, -4.3, -1.2, 0.9], "bonds_at_the_saddle": "C–C 2.13 Å", "log10_prefactor": 13.6}, {"step": "CHCHC* → CHC* + CH*", "rev-vdW-DF2": [0.0, 1.27, 0.6, 2.9, 4.5], "r²SCAN+rVV10": [-0.08, 1.32, 0.2, 2.5, 4.1], "optB88-vdW": [0.05, 1.3, 0.4, 2.7, 4.3], "RPBE": [0.01, 1.29, 0.5, 2.8, 4.4], "bonds_at_the_saddle": "C–C 2.00 Å", "log10_prefactor": 14.1}, {"step": "NH3(g) → NH3*", "times": "5", "rev-vdW-DF2": [-1.3, 0.0, 5.3, 5.2, 5.2], "r²SCAN+rVV10": [-1.48, 0.0, 5.3, 5.2, 5.2], "optB88-vdW": [-1.28, 0.0, 5.3, 5.2, 5.2], "RPBE": [-0.74, 0.0, 5.3, 5.2, 5.2]}, {"step": "CHC* → CH* + C*", "rev-vdW-DF2": [-0.72, 0.72, 5.1, 6.4, 7.3], "r²SCAN+rVV10": [-0.79, 0.73, 5.1, 6.4, 7.3], "optB88-vdW": [-0.68, 0.74, 5.0, 6.3, 7.2], "RPBE": [-0.65, 0.76, 4.8, 6.1, 7.1], "bonds_at_the_saddle": "C–C 2.29 Å", "log10_prefactor": 12.8}, {"step": "NH3* → NH2* + H*", "times": "5", "rev-vdW-DF2": [0.3, 1.32, 0.7, 2.7, 4.2], "r²SCAN+rVV10": [0.25, 1.41, -0.3, 2.0, 3.6], "optB88-vdW": [0.33, 1.33, 0.5, 2.6, 4.1], "RPBE": [0.44, 1.38, 0.0, 2.2, 3.8], "bonds_at_the_saddle": "N–H 1.66 Å", "log10_prefactor": 14.3}, {"step": "NH2* → NH* + H*", "times": "5", "rev-vdW-DF2": [-0.21, 1.04, 3.8, 5.5, 6.6], "r²SCAN+rVV10": [-0.25, 1.05, 3.7, 5.4, 6.6], "optB88-vdW": [-0.19, 1.1, 3.2, 5.0, 6.2], "RPBE": [-0.15, 1.13, 2.9, 4.7, 6.0], "bonds_at_the_saddle": "N–H 1.36 Å", "log10_prefactor": 14.6}, {"step": "CH* → C* + H*", "times": "2", "rev-vdW-DF2": [0.47, 1.1, 2.6, 4.5, 5.8], "r²SCAN+rVV10": [0.37, 1.05, 3.2, 4.9, 6.2], "optB88-vdW": [0.5, 1.17, 1.9, 3.9, 5.3], "RPBE": [0.54, 1.17, 1.9, 3.9, 5.3], "bonds_at_the_saddle": "C–H 1.53 Å", "log10_prefactor": 14.2}, {"step": "NH* → H* + N*", "times": "5", "rev-vdW-DF2": [0.21, 1.19, 2.1, 4.1, 5.5], "r²SCAN+rVV10": [0.14, 1.21, 2.0, 4.0, 5.4], "optB88-vdW": [0.23, 1.24, 1.6, 3.7, 5.1], "RPBE": [0.23, 1.2, 2.1, 4.1, 5.5], "bonds_at_the_saddle": "N–H 1.41 Å", "log10_prefactor": 14.6}, {"step": "C* + N* → CN*", "times": "5", "rev-vdW-DF2": [0.52, 2.03, -7.8, -4.0, -1.4], "r²SCAN+rVV10": [0.6, 2.18, -9.3, -5.3, -2.5], "optB88-vdW": [0.37, 2.03, -7.7, -4.0, -1.4], "RPBE": [0.28, 1.96, -7.0, -3.4, -0.8], "bonds_at_the_saddle": "C–N 1.79 Å", "log10_prefactor": 13.8}, {"step": "CN* + H* → HCN*", "times": "5", "rev-vdW-DF2": [-0.1, 0.95, 2.7, 4.4, 5.6], "r²SCAN+rVV10": [0.01, 1.07, 1.4, 3.3, 4.7], "optB88-vdW": [-0.05, 1.04, 1.8, 3.6, 4.9], "RPBE": [-0.02, 1.02, 2.0, 3.8, 5.1], "bonds_at_the_saddle": "C–H 1.32 Å", "log10_prefactor": 12.8}, {"step": "HCN* → HCN(g)", "times": "5", "rev-vdW-DF2": [1.42, 1.42, 2.4, 5.0, 6.7], "r²SCAN+rVV10": [1.67, 1.67, -0.2, 2.8, 4.9], "optB88-vdW": [1.27, 1.27, 3.9, 6.2, 7.8], "RPBE": [0.67, 0.67, 10.3, 11.5, 12.3], "log10_prefactor": 17.4}, {"step": "2 H* → H2*", "times": "13/2", "values": "as above"}, {"step": "H2* → H2(g)", "times": "13/2", "values": "as above"}]}]}, "competing_reactions": {"fastest_steps_of_each_reactant_and_ligand": {"IrCp(CO)2*": [{"step": "IrCp(CO)2* → IrCp(CO)* + CO*", "values": "as above"}, {"step": "IrCp(CO)2* → Ir(CO)2* + (Cp)*", "rev-vdW-DF2": [-0.21, 0.41, 9.0, 9.7, 10.2], "r²SCAN+rVV10": [-0.23, 0.41, 9.0, 9.7, 10.2], "optB88-vdW": [-0.23, 0.43, 8.7, 9.5, 10.0], "RPBE": [-0.46, 0.43, 8.7, 9.5, 10.0], "bonds_at_the_saddle": "Ir–C 2.40 Å", "log10_prefactor": 13.3}, {"step": "IrCp(CO)2* → Ir(cyclo[CCHCHCHCH])(CO)2* + H*", "rev-vdW-DF2": [-0.34, 0.69, 7.1, 8.2, 9.0], "r²SCAN+rVV10": [-0.44, 0.62, 7.9, 8.9, 9.5], "optB88-vdW": [-0.29, 0.8, 5.9, 7.3, 8.2], "RPBE": [-0.31, 0.69, 7.2, 8.3, 9.0], "bonds_at_the_saddle": "C–H 1.44 Å", "log10_prefactor": 14.3}, {"step": "IrCp(CO)2* → IrCp(CO)2(g)", "rev-vdW-DF2": [3.55, 3.55, -18.5, -11.9, -7.3], "r²SCAN+rVV10": [4.08, 4.08, -24.1, -16.6, -11.3], "optB88-vdW": [3.45, 3.45, -17.4, -11.0, -6.6], "RPBE": [1.36, 1.36, 4.8, 7.3, 9.1], "log10_prefactor": 19.3}], "NH3*": [{"step": "NH3* → NH3(g)", "rev-vdW-DF2": [1.3, 1.3, 2.8, 4.9, 6.5], "r²SCAN+rVV10": [1.48, 1.48, 0.9, 3.4, 5.2], "optB88-vdW": [1.28, 1.28, 3.1, 5.2, 6.7], "RPBE": [0.74, 0.74, 8.8, 9.9, 10.7], "log10_prefactor": 16.4}, {"step": "NH3* + O* → NH2* + OH*", "rev-vdW-DF2": [0.56, 1.03, 2.9, 4.5, 5.7], "r²SCAN+rVV10": [0.54, 1.13, 1.8, 3.6, 4.9], "optB88-vdW": [0.59, 1.02, 3.0, 4.6, 5.8], "RPBE": [0.64, 0.96, 3.6, 5.1, 6.2], "bonds_at_the_saddle": "N–H 1.41 Å, H–O 1.12 Å", "log10_prefactor": 13.6}, {"step": "NH3* + NH* → 2 NH2*", "rev-vdW-DF2": [0.52, 1.02, 2.5, 4.2, 5.4], "r²SCAN+rVV10": [0.5, 1.08, 2.0, 3.7, 5.0], "optB88-vdW": [0.53, 1.02, 2.5, 4.2, 5.4], "RPBE": [0.59, 1.04, 2.4, 4.1, 5.3], "bonds_at_the_saddle": "N–H 1.23 Å, H–N 1.35 Å", "log10_prefactor": 13.2}, {"step": "NH3* → NH2* + H*", "values": "as above"}], "(Cp)*": [{"step": "(Cp)* → cyclo[CCHCHCHCH]* + H*", "values": "as above"}, {"step": "(Cp)* → CHCHCHCHCH*", "rev-vdW-DF2": [0.11, 1.13, 1.6, 3.7, 5.1], "r²SCAN+rVV10": [0.09, 1.17, 1.3, 3.4, 4.8], "optB88-vdW": [0.15, 1.19, 1.0, 3.2, 4.7], "RPBE": [0.19, 1.21, 0.9, 3.0, 4.5], "bonds_at_the_saddle": "C–C 2.02 Å", "log10_prefactor": 13.6}], "CO*": [{"step": "CO* → CO(g)", "values": "as above"}, {"step": "CO* → C* + O*", "rev-vdW-DF2": [1.25, 3.12, -20.5, -14.8, -10.8], "r²SCAN+rVV10": [1.18, 3.24, -21.8, -15.9, -11.8], "optB88-vdW": [1.36, 3.23, -21.7, -15.8, -11.7], "RPBE": [1.66, 3.49, -24.5, -18.1, -13.6], "bonds_at_the_saddle": "C–O 1.82 Å", "log10_prefactor": 12.6}]}, "the_precursor_alone": {"about": "One dose and purge of the precursor on the clean face at 400 °C, in rev-vdW-DF2's simulation.", "gases_given_off_less_taken_up_per_nm2": {"CO(g)": 8.4, "IrCp(CO)2(g)": -4.2, "H2(g)": 3.7, "CpH(g)": 0.31}, "left_on_each_nm2": {"CCHCHCHC*": 3.9}, "one_of_its_routes": "IrCp(CO)2(g) → Ir(s) + CCHCHCHC* + 2 CO(g) + H2(g)", "steps": [{"step": "IrCp(CO)2(g) → IrCp(CO)2*", "values": "as above"}, {"step": "IrCp(CO)2* → IrCp(CO)* + CO*", "values": "as above"}, {"step": "IrCp(CO)* → Ir(Cp)* + CO*", "values": "as above"}, {"step": "Ir(Cp)* → Ir* + (Cp)*", "values": "as above"}, {"step": "(Cp)* → cyclo[CCHCHCHCH]* + H*", "values": "as above"}, {"step": "cyclo[CCHCHCHCH]* → CHCHCHCHC*", "values": "as above"}, {"step": "CHCHCHCHC* → CCHCHCHC* + H*", "values": "as above"}, {"step": "CO* → CO(g)", "times": "2", "values": "as above"}, {"step": "2 H* → H2*", "values": "as above"}, {"step": "H2* → H2(g)", "values": "as above"}, {"step": "Ir* → Ir(s)", "values": "as above"}]}, "by_thermodynamics": {"about": "Each reactant's most favourable overall reaction by itself or with the film, whatever its rate, among the calculated solids and this network's gases, by rev-vdW-DF2's free energy at 300 °C.", "IrCp(CO)2": {"reaction": "IrCp(CO)2(g) → Ir(s) + 19/4 C(s) + CO2(g) + 5/4 CH4(g)", "electronic energy, and free energy at 200, 300 and 400 °C with each gas at 1 bar, in eV": {"rev-vdW-DF2": [-3.67, -4.13, -4.22, -4.3], "r²SCAN+rVV10": [-3.79, -4.25, -4.34, -4.42], "optB88-vdW": [-3.68, -4.13, -4.22, -4.31], "RPBE": [-2.6, -3.05, -3.14, -3.23]}, "agreement": "The functionals agree on the sign at 300 °C, where they differ by up to 1.20 eV, or 30% of its mean size."}, "NH3": {"reaction": "NH3(g) → 3/2 H2(g) + 1/2 N2(g)", "electronic energy, and free energy at 200, 300 and 400 °C with each gas at 1 bar, in eV": {"rev-vdW-DF2": [0.84, -0.01, -0.12, -0.24], "r²SCAN+rVV10": [0.99, 0.14, 0.03, -0.09], "optB88-vdW": [0.77, -0.08, -0.19, -0.31], "RPBE": [0.8, -0.05, -0.16, -0.28]}, "agreement": "The functionals disagree on the sign at 300 °C, where they differ by up to 0.22 eV, or 176% of its mean size."}}, "decomposition_in_the_gas": {"method": "Single points in Gaussian bases in our DFT code, on PBE0-D3(BJ) structures, for the single steps that a search with the learned potential OrbMol-v2 found likeliest. Saddles have transition-state theory's rates, and bonds that break without one a ceiling, from rejoining at every collision. The rates are for 10 Pa of the vapour in 100 Pa of N2, and are forward ones alone, so less is lost where the products rejoin. Surfaces, chains and routes of several steps aren't counted, and can be far faster. Against 5 measured rates of silanes' and aluminium alkyls' eliminations at high pressure, the rates were off by a mean factor of 18.1 in ωB97M-V, 19.8 in PBE0-D3(BJ) and 86.0 in r²SCAN-D4. As free-energy barriers, in ωB97M-V, 8 differences between them of over 0.2 eV (0.68 on average) were 29% off, and 100% had the right sign. So ωB97M-V missed our pass mark (tenfold, with differences under 50% off and 85% right in sign). No transition metal's rate was checked, nor the slowing at low pressure. These rates aren't in the simulation.", "IrCp(CO)2": {"fastest_at_400_°C": "IrCp(CO)2 → IrCp(CO) + CO", "doubts": ["Some of these results are doubtful; see the notes after them."], "log10 of a ceiling on the calculated channels' forward rate per second at 200, 300 and 400 °C": {"ωB97M-V": [-11.3, -6.1, -2.4], "PBE0-D3(BJ)": [-14.3, -8.5, -4.5], "r²SCAN-D4": [-14.4, -8.6, -4.6], "ωB97M(2)": [-14.0, -8.3, -4.4], "CCSD(T)": [-12.7, -7.2, -3.4]}, "notes_on_the_results": {"doubts": ["The fastest channel, IrCp(CO)2 → IrCp(CO) + CO, needs a change of spin, so its real rate may be lower by many powers of ten."]}}, "NH3": {"fastest_at_400_°C": "NH3 → NH2 + H", "log10 of a ceiling on the calculated channels' forward rate per second at 200, 300 and 400 °C": {"ωB97M-V": [-38.2, -29.6, -23.6], "PBE0-D3(BJ)": [-36.8, -28.6, -22.7], "r²SCAN-D4": [-36.3, -28.1, -22.3], "ωB97M(2)": [-38.4, -29.8, -23.8], "CCSD(T)": [-37.9, -29.4, -23.5]}}}}, "simulated_growth": {"about": "Simulated every 25 °C. Growth is the metal's atoms a nm² in the last cycle, and counts from 0.15. It's unlimited, as in chemical vapour deposition, if it's over 30 or if a dose of the precursor by itself still deposits over a quarter as much after 200 to 1,900 s of it, on the shared steps, which lack any traps or routes that this cycle's add. That deposit may then still be changing, by tenfold or more. What one reactant deposits otherwise is named at about that share, and etching is a net loss of the metal. Such rates assume an endless supply of gas. Self-limited growth needn't be saturated, since the cycle may clear the residues that stop a reactant by itself. A window is where growth is self-limited, the metal's share of the deposit is within 9 at.% of the film's, the precursor doesn't go on depositing with its residues, and no foreign solid is named. One is named only if it's favoured at the end of every dose (in unlimited growth, of the precursor's), among the elements and the incomplete set of compounds, nearly all binary, that were calculated. The face also has to hold over one atom a nm² of each of its foreign elements, even if only in whole ligands, so a solid may be favoured within a window too. Of several, the one that gains most for each of its atoms is named, though another may be more stable. All four functionals put every checked deposition from a halide, a carbonyl or RuO4 too far uphill, by about half of its enthalpy's mean size, so a lack of growth, or etching, may be false even where they agree.", "doubt": "As the precursor lands, a ligand already lets go of much of its hold on the metal, so its binding includes that, and its first barriers aren't those of the whole molecule. Whether a search finds such a form is partly chance, and can make similar precursors' binding differ by over 2 eV. The precursor's carbon has no sink in the model's main runs, so any that stays shuts the face, and limits the growth by assumption. A lack of deposition by the precursor alone, or a window's upper end, is therefore no sign that it's stable. In the other limit, if its carbon can also become graphite with no barrier, which may be too easy, the precursor alone first goes on depositing at 450 °C in rev-vdW-DF2. Only bare C atoms and chains become graphite, so any other fragments can jam the face, and delay that by over 100 K.", "rev-vdW-DF2": {"outcomes": {"50 °C": "no growth of Ir", "75 to 450 °C": "no growth of Ir, with solid C favoured", "475 to 650 °C": "self-limited growth"}, "°C": [100, 150, 200, 250, 300, 350, 400], "Ir in a cycle": [0.0081, 0, 0, 0, 0, 0, 0], "Ir from the precursor alone, with no sink for its carbon": [0, 0.024, 0, 0, 0, 0, 0], "Ir from the precursor alone, if its residues can form solids, and its carbon graphite, with no barrier": [0, 0.024, 0, 0, 0, 0, 0], "still_changing_in_the_last_cycle": "125 °C", "earlier_cycles_that_did_grow_where_the_last_doesn't,_if_ten_or_more": {"150 °C": 13}, "C left in broken ligands by its first dose": [8.5, 6.3, 13, 19, 19, 19, 19], "at_400_°C_where_the_cycles_give_no_growth": {"left_on_each_nm2": {"N*": 4.4, "CCHCHC*": 2.6, "CCHCHCHC*": 1.6}, "most_limiting_step": "None was confirmed. Making CHCHCHCHC* → CHCHCHC* + CH* ten times faster both ways raises the growth a few cycles later from 0.0014 to 0.0058, the most of 30 tried that pile up no residue, but that gain fades. Over the last 20 of 200 more cycles the mean growth is 0.00012 with that haste, and 0.00037 without. No other step was followed so long."}}, "r²SCAN+rVV10": {"outcomes": {"50 to 75 °C": "no growth of Ir", "100 to 450 °C": "no growth of Ir, with solid C favoured", "475 to 650 °C": "self-limited growth"}, "°C": [100, 150, 200, 250, 300, 350, 400], "Ir in a cycle": [0, 0.009, 0, 0, 0, 0, 0], "Ir from the precursor alone, with no sink for its carbon": [0, 0.024, 0, 0, 0, 0, 0], "Ir from the precursor alone, if its residues can form solids, and its carbon graphite, with no barrier": [0, 0.024, 0, 0, 0, 0, 0], "still_changing_in_the_last_cycle": "150 °C", "earlier_cycles_that_did_grow_where_the_last_doesn't,_if_ten_or_more": {"150 °C": 12}, "C left in broken ligands by its first dose": [5.2, 5.3, 6.8, 19, 19, 19, 19], "at_400_°C_where_the_cycles_give_no_growth": {"left_on_each_nm2": {"N*": 5.2, "CCHCHCHC*": 3.2, "CCHCHC*": 0.78}, "most_limiting_step": "None was confirmed. Making CHCHCHCHC* → CHCHCHC* + CH* ten times faster both ways raises the growth a few cycles later from 0.00073 to 0.0063, the most of 28 tried that pile up no residue, but that gain fades. Over the last 20 of 200 more cycles the mean growth is 0.00045 with that haste, and 0.0005 without. No other step was followed so long."}}, "optB88-vdW": {"outcomes": {"50 to 75 °C": "no growth of Ir", "100 to 450 °C": "no growth of Ir, with solid C favoured", "475 to 650 °C": "self-limited growth"}, "°C": [100, 150, 200, 250, 300, 350, 400], "Ir in a cycle": [0, 0.024, 0, 0, 0, 0, 0], "Ir from the precursor alone, with no sink for its carbon": [0, 0.019, 0, 0, 0, 0, 0], "Ir from the precursor alone, if its residues can form solids, and its carbon graphite, with no barrier": [0, 0.019, 0, 0, 0, 0, 0], "still_changing_in_the_last_cycle": "150 °C", "earlier_cycles_that_did_grow_where_the_last_doesn't,_if_ten_or_more": {"175 °C": 12}, "C left in broken ligands by its first dose": [2.9, 2.2, 2.5, 17, 19, 19, 19], "at_400_°C_where_the_cycles_give_no_growth": {"left_on_each_nm2": {"N*": 4.2, "CCHCHC*": 2.3, "CCHCHCHC*": 1.8}, "most_limiting_step": "None was confirmed. Making CHCHCHCHC* → CHCHCHC* + CH* ten times faster both ways raises the growth a few cycles later from 0.0012 to 0.0049, the most of 36 tried that pile up no residue, but that gain fades. Over the last 20 of 200 more cycles the mean growth is 0.00021 with that haste, and 0.00044 without. No other step was followed so long."}}, "RPBE": {"outcomes": {"50 to 100 °C": "no growth of Ir", "125 to 400 °C": "no growth of Ir, with solid C favoured", "425 to 525 °C": "self-limited growth, with solid C favoured", "550 to 650 °C": "self-limited growth"}, "°C": [100, 150, 200, 250, 300, 350, 400], "Ir in a cycle": [0, 0, 0, 0.0094, 0, 0, 0], "Ir from the precursor alone, with no sink for its carbon": [0, 0, 0, 0, 0.0099, 0.014, 0], "Ir from the precursor alone, if its residues can form solids, and its carbon graphite, with no barrier": [0, 0, 0, 0, 0.01, 0.017, 2.1], "still_changing_in_the_last_cycle": "275 °C", "C left in broken ligands by its first dose": [0, 0, 0, 0.023, 0.49, 5.5, 13], "at_400_°C_where_the_cycles_give_no_growth": {"left_on_each_nm2": {"CCHCHC*": 4.3, "N*": 3.9}, "most_limiting_step": "C* + N* → CN*, in the dose and purge of NH3. Its barrier on the bare face is 1.96 eV. Made ten times faster both ways, it raises the growth a few cycles later from 0.00094 to 0.0059, the most of 24 tried that pile up no residue. Over the last 20 of 200 more cycles the mean growth is 0.12 with that haste, and 0.00094 without."}}, "rev-vdW-DF2, if every adsorbate crowds every other": {"50 °C": "no growth of Ir", "75 to 500 °C": "no growth of Ir, with solid C favoured", "525 to 650 °C": "self-limited growth"}}, "one_simulated_cycle": {"about": "Cycle 3 of rev-vdW-DF2's simulation at 475 °C, on each nm². Only the largest amounts are given.", "doses": [{"dose": "IrCp(CO)2", "gases_given_off_less_taken_up": {"CO(g)": 8.0, "IrCp(CO)2(g)": -4.0, "H2(g)": 3.8, "CpH(g)": 0.13, "N2(g)": 0.084, "HCN(g)": 0.013, "C2H2(g)": 0.013}, "left_after_its_purge": {"CCHCHCHC*": 3.8, "N*": 3.6, "CCHCHC*": 0.087}}, {"dose": "NH3", "gases_given_off_less_taken_up": {"H2(g)": 190, "NH3(g)": -130, "N2(g)": 54, "HCN(g)": 19, "C2H2(g)": 0.061}, "left_after_its_purge": {"N*": 3.8}}]}, "simulated_window_up_to_400_°C": {"rev-vdW-DF2": "none", "r²SCAN+rVV10": "none", "optB88-vdW": "none", "RPBE": "none", "agreement": "No functional has one.", "rev-vdW-DF2, if every adsorbate crowds every other": "none", "solids_within_a_cycle": "At 475 °C rev-vdW-DF2 favours solid C after IrCp(CO)2, by 1.36 eV an atom. The model keeps such atoms on top, for another dose to remove, so a real film may be less pure, or that solid."}}